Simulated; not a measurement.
{"formula": "Sr2P2S6", "space_group": "P2_1/c", "property": "Seebeck coefficient against doping and temperature", "of": {"carriers": "electrons"}, "method": {"name": "Boltzmann equation at a constant relaxation time, on HSE06's bands with spin–orbit coupling, as our own script fitted them to its levels and r²SCAN's", "program": "The DFT code and BoltzTraP2 26.3.1", "known_error": "In our only tests with gaps over 1 eV in r²SCAN, on three oxides and TiCoSb, whose gaps reach 2.2 eV, it fell short of all 14 measured coefficients, typically by a third. Our checks add no k-points between the lines that a note describes, so a value can occasionally be off by several times what they show, above all where many bands cross near an edge, as in a supercell."}, "notes": ["Each mass is that of one parabolic band with as many electrons and the same conductivity or Seebeck coefficient.", "The values without an axis are for grains of all orientations side by side. In so low a symmetry the axes are the conductivity's principal ones, which are found anew at each doping and temperature.", "While one sign of carrier conducts, the coefficient depends on how the relaxation time changes with energy, and not on its length. The second set of values has scattering in proportion to the density of states, which in doped crystals missed measurements by more, nearly always falling short, and sometimes had the wrong sign.", "Doping only moves the Fermi level in the static crystal's bands, which is crude at 10²¹ per cm³. Phonon drag and polarons are left out, and whether the crystal can be so doped or so heated isn't calculated.", "The remaining notes are on the crystal's structure and ground state.", "The gap in r²SCAN is typically 20 to 30% too narrow, by our tests."], "caution": "Some of these results are doubtful; see the notes after them.", "structure": {"cell": {"a": 6.717, "b": 7.632, "c": 11.436, "beta": 124.27}, "sites": [["Sr", "4e", 0.2092, 0.1132, 0.2493], ["P", "4e", 0.1285, 0.6071, 0.0655], ["S", "4e", 0.0894, 0.2025, 0.9415], ["S", "4e", 0.2794, 0.688, 0.9633], ["S", "4e", 0.3602, 0.5037, 0.2589]], "relaxed_in": "r²SCAN", "starting_structure": "a calculated one from the Materials Project"}, "values": {"net_doping_per_cm3": [1e+18, 1e+19, 1e+20, 1e+21], "seebeck_coefficient_microvolt_per_K": {"300 K": [-594, -396, -205, -84], "600 K": [-696, -498, -304, -132], "900 K": [-748, -550, -352, -164]}, "seebeck_coefficient_with_scattering_by_density_of_states_microvolt_per_K": {"300 K": [-551, -353, -155, -11], "600 K": [-625, -427, -230, -59], "900 K": [-680, -482, -285, -102]}, "seebeck_coefficient_by_axis_microvolt_per_K": {"best conducting": {"300 K": [-586, -388, -196, -79], "600 K": [-686, -488, -294, -124], "900 K": [-737, -539, -342, -153]}, "second": {"300 K": [-616, -418, -226, -86], "600 K": [-713, -514, -318, -139], "900 K": [-761, -563, -366, -176]}, "third": {"300 K": [-608, -411, -220, -98], "600 K": [-718, -520, -325, -149], "900 K": [-770, -571, -374, -184]}}, "conductivity_over_relaxation_time_1e18_per_ohm_m_s": {"300 K": [0.021, 0.21, 2.1, 16], "600 K": [0.017, 0.17, 1.6, 13], "900 K": [0.013, 0.13, 1.3, 11]}, "conductivity_over_relaxation_time_by_axis_1e18_per_ohm_m_s": {"best conducting": {"300 K": [0.044, 0.44, 4.2, 30], "600 K": [0.032, 0.32, 3.1, 24], "900 K": [0.024, 0.24, 2.3, 19]}, "second": {"300 K": [0.011, 0.11, 1.2, 11], "600 K": [0.01, 0.1, 1.0, 9.0], "900 K": [0.0086, 0.086, 0.84, 7.5]}, "third": {"300 K": [0.0079, 0.079, 0.79, 7.7], "600 K": [0.0073, 0.073, 0.72, 6.6], "900 K": [0.0062, 0.062, 0.61, 5.6]}}, "fermi_level_above_the_conduction_band_bottom_eV": {"300 K": [-0.12, -0.06, 0.01, 0.13], "600 K": [-0.3, -0.18, -0.06, 0.1], "900 K": [-0.51, -0.33, -0.15, 0.06]}, "conductivity_mass_in_electron_masses": {"300 K": [1.3, 1.3, 1.4, 1.8], "600 K": [1.7, 1.7, 1.7, 2.1], "900 K": [2.2, 2.2, 2.2, 2.6]}, "seebeck_mass_in_electron_masses": {"300 K": [2.2, 2.2, 2.2, 2.9], "600 K": [2.4, 2.4, 2.4, 2.5], "900 K": [2.4, 2.4, 2.4, 2.3]}, "highest_power_factor_over_relaxation_time_1e10_W_per_m_K2_s": {"300 K": 11, "600 K": 24, "900 K": 29}, "doping_at_that_power_factor_per_cm3": {"300 K": 1e+21, "600 K": 7e+20, "900 K": 8e+20}, "seebeck_coefficient_at_that_power_factor_microvolt_per_K": {"300 K": -84, "600 K": -160, "900 K": -182}, "with_a_coefficient_of_at_least_100_microvolt_per_K": {"highest_power_factor_over_relaxation_time_1e10_W_per_m_K2_s": {"300 K": 11}, "doping_at_that_power_factor_per_cm3": {"300 K": 6e+20}, "seebeck_coefficient_at_that_power_factor_microvolt_per_K": {"300 K": -100}}, "gap_of_these_bands_eV": 4.27}, "ground_state": {"method": "r²SCAN", "program": "dft", "energy_above_hull_meV_per_atom": 0, "magnetic_order": "none"}, "notes_on_the_results": {"notes": ["The bands are r²SCAN's, corrected by a fit to HSE06's own levels at 35 k-points. Near the edges the fit misses a point that is left out of it by about 4 meV, on average.", "The bands have a gap of 4.27 eV, against a gap of 3.55 eV in r²SCAN with spin–orbit coupling.", "Within 0.3 eV of their bottom, the conduction bands have minima at the zone-boundary point k = (0.5, 0, 0) (one valley), at Γ (one valley, 0.13 eV higher) and at Γ (one valley, 0.22 eV higher). Here k is in the reciprocal axes of the conventional cell. Valleys with a barrier of under 15 meV between them count as one. Where two bands cross, the interpolation can make the crossing look like a valley.", "The sums count the calculated bands' states within 1.2 eV of the band edges, with BoltzTraP2's limit on the Fermi function's argument (fd._FD_XMAX) set to 60. For the second set, our script finds the mean squared velocity at each energy in bins of 0.005 meV, on up to eight randomly shifted k-meshes.", "BoltzTraP2 interpolated the bands from 478 k-points that symmetry leaves distinct, and misses further points near the edges by about 1 meV. The crystal's lattice planes lie up to 9.5 Å apart, so each k-point near a band edge was put on a line of 12 across the zone, at right angles to those planes. As a check, the sums were repeated with lines of half as many, and with a Fourier series that is smoother from one line to the next, each time with other random shifts. That changes the given tables of Seebeck coefficients and conductivities by 3% or less, with a coefficient's size taken as at least 86 μV/K and at most 500.", "The highest power factor is sought among the dopings of 10¹⁷ to 10²¹ per cm³ that give the coefficient the carriers' own sign, and leave the Fermi level within 0.5 eV of the gap. At 300 K it is still rising at one of those limits. At 300 K its coefficient is under 100 μV/K in size, so the carriers' own conduction of heat would leave a poor thermoelectric."]}, "run_times": {"this_property": ["r²SCAN+SOC single point with band energies, 11 runs (20 atoms, 24 k-points): from 12 s (bands at 5 k-points) to 4.1 min (bands at 80 k-points) on 16 vCPUs, summing to 15 min.", "Gaussian-process model of a hybrid's correction to the bands, 3 runs: 2 to 3 s each on 4 vCPUs (AMD EPYC), summing to 7 s.", "HSE06+SOC single point with band energies, 2 runs (20 atoms, 8 k-points, light settings): 2.8 min (bands at 12 k-points) and 3.6 min (bands at 18 k-points) on 32 vCPUs (AMD EPYC).", "BoltzTraP2, band interpolation and Boltzmann transport, 3 runs (20 atoms, 23 bands): from 20 s (274 irreducible k-points) to 23 s (478 irreducible k-points) on 4 vCPUs (AMD EPYC), summing to 66 s.", "BoltzTraP2, band interpolation and search for valleys (20 atoms, 23 bands, 164 irreducible k-points): 3 s on 4 vCPUs (AMD EPYC).", "Together these used 7.4 vCPU-hours."]}}